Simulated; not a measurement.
{"formula": "CaCoPdSi2", "space_group": "I-4m2", "property": "magnetocrystalline anisotropy and orbital moments", "method": {"name": "r²SCAN with spin–orbit coupling, in the projected form, by second variation, summed by tetrahedra", "program": "dft", "known_error": "On 20 ferromagnetic metals in our tests, given their measured structures and orders, it had the measured easy direction for 16 and the anisotropy constant within a factor of two for 10, but another order can reverse its sign. r²SCAN has no unique form for spins that can tilt. On 60 random magnets with small cells, in the DFT code but with smearing, older PAW data and coarser k-meshes, the spin–orbit part in its multicollinear form, which we trust less, differed from the projected form's by a median of 21%, and had the other sign for 6. In the projected form, second variation came within 10% of self-consistent runs for 56 of the 58 of those that had both."}, "notes": ["The anisotropy is for 0 K, and includes the dipolar energy. We haven't tested the orbital moments against measurements.", "The remaining notes are on the crystal's structure and ground state.", "r²SCAN puts the magnetic metals Cr, Fe and Co too low in energy beside many of their compounds, so one that has been made can seem unstable, most of all where that element is among its competing phases.", "r²SCAN can give a metal moments that are too large, or that the real one lacks, and can choose the wrong order."], "values": {"anisotropy_constant_MJ_per_m3": 0.058, "anisotropy_energy_meV_per_magnetic_atom": 0.03, "easy_axis": "[1 −1 0]", "hard_axis": "c", "direction_is_clear_of_the_k_point_error": true, "orbital_moments_μB": {"spins along [1 −1 0]": {"Co": 0.054}, "spins along [110]": {"Co": 0.055}}}, "structure": {"cell": {"a": 4.059, "c": 9.884}, "sites": [["Ca", "2a", 0, 0, 0], ["Co", "2c", 0, 0.5, 0.25], ["Pd", "2d", 0, 0.5, 0.75], ["Si", "4e", 0, 0, 0.3746]], "relaxed_in": "r²SCAN", "starting_structure": "a calculated one from the Open Quantum Materials Database"}, "ground_state": {"method": "r²SCAN", "program": "dft", "energy_above_hull_meV_per_atom": 46, "magnetic_order": "antiferromagnetic"}, "notes_on_the_results": {"notes": ["In the calculated order, spins are opposed in all of the Co–Co pairs at 4.06 Å and in half at 5.71 Å. The real crystal's pattern can be another.", "Spin–orbit coupling is added to the collinear state by second variation. In r²SCAN the spin moments within atomic spheres are Co ±1.26 μB.", "The easiest direction is [1 −1 0]. Spins along [110] cost 0.0295 meV per magnetic atom more, and along c, the hardest, 0.0392. The barrier between the first two is K = 0.058 MJ/m³, to within about 0.004 from the k-points and how they are summed. The order has less symmetry than the crystal, and this is for the domain whose spins are reversed by the shortest step along [1 −1 1] and kept by that along [111].", "In meV per magnetic atom, the energy along [110] less that along [1 −1 0] is made of +0.0312 from spin–orbit coupling in second variation with smearing, −0.0014 from removing the smearing and −0.0003 from the dipolar fields between the atoms (without a sample's shape). Half the change in each element's spin–orbit energy is Ca −0.0005, Co −0.0146, Pd +0.0452, Si −0.0013. That splits what two elements cause together equally between them, and would add up to the first part if second order were exact.", "Orbital moments are means over a site's atoms, projected on orthogonalised (Löwdin) atomic orbitals, in second variation, and positive where parallel to the atom's spin.", "The dipolar part is summed over the spin density of the run without spin–orbit coupling. It leaves out each atom's field on itself, taking an atom to be all the points that lie nearest to it. With touching spheres as the atoms, it would be −0.0004 meV per magnetic atom, in place of −0.0003.", "In its projected form, r²SCAN sees the spin density only along the direction that is being tested, so a tilt of the spins away from that direction has no exchange field.", "The finest k-mesh has 2,048 points. The directions' energies are summed on it by tetrahedra, which have no smearing but converge more slowly with the k-mesh. The density, the spin and orbital moments and the elements' shares have a Gaussian smearing of 0.1 eV. The PAW data and the cutoff, of 561 eV, are the defaults of the DFT code."]}, "run_times": {"this_property": ["r²SCAN single point (10 atoms, 256 k-points, spin-polarised): 56 s on 4 vCPUs (Intel Xeon).", "NumPy and SciPy, dipolar sum over the spin density: 8 s on 4 vCPUs (Intel Xeon).", "r²SCAN single point with force-theorem magnetic anisotropy, continued from the converged state, 2 runs (10 atoms, 256 k-points, spin-polarised): 3.2 min and 13 min (2,048-point k-mesh for the non-self-consistent bands) on 4 vCPUs (Intel Xeon).", "Together these used 69 vCPU-minutes."]}}